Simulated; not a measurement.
{"formula": "NaSi3BO8", "space_group": "P-1", "property": "relaxed structure and ground state", "method": {"name": "r²SCAN", "program": "dft", "in_general": "The crystal is relaxed with density functional theory in a plane-wave PAW code, using r²SCAN, a meta-GGA functional, with spin. DFT starts from a learned potential's guess (PET-MAD or PET-OMat) where that lies near the starting structure, and from the starting structure too where the guess goes far. A few collinear magnetic orders are tried wherever a moment survives, and the relaxation keeps the starting symmetry unless such an order lowers it. All this is at 0 K, for perfectly ordered crystals, without zero-point energy, spin–orbit coupling, a Hubbard U or long-range dispersion forces."}, "structure": {"cell": {"a": 6.818, "b": 7.194, "c": 7.441, "alpha": 115.37, "beta": 100.68, "gamma": 107.03}, "sites": [["Na", "2i", 0.1322, 0.2629, 0.2483], ["Si", "2i", 0.2096, 0.8161, 0.1964], ["Si", "2i", 0.3192, 0.8028, 0.6009], ["Si", "2i", 0.3541, 0.5471, 0.8192], ["B", "2i", 0.2216, 0.173, 0.8523], ["O", "2i", 0.0035, 0.143, 0.8722], ["O", "2i", 0.2035, 0.7085, 0.3491], ["O", "2i", 0.2119, 0.9427, 0.7492], ["O", "2i", 0.2349, 0.6506, 0.982], ["O", "2i", 0.2721, 0.2801, 0.7303], ["O", "2i", 0.2748, 0.571, 0.6101], ["O", "2i", 0.3827, 0.3103, 0.0735], ["O", "2i", 0.4181, 0.0619, 0.3256]], "relaxed_in": "r²SCAN", "starting_structure": "a measured one from the Crystallography Open Database", "before_relaxation": {"space_group": "P-1", "cell": {"a": 6.808, "b": 7.206, "c": 7.439, "alpha": 115.3, "beta": 100.71, "gamma": 106.94}, "sites": [["Na", "2i", 0.133, 0.2657, 0.2507], ["Si", "2i", 0.2097, 0.8155, 0.1962], ["Si", "2i", 0.3203, 0.8046, 0.601], ["Si", "2i", 0.3544, 0.5492, 0.8202], ["B", "2i", 0.2215, 0.1737, 0.8505], ["O", "2i", 0.0037, 0.144, 0.8714], ["O", "2i", 0.206, 0.7088, 0.3492], ["O", "2i", 0.2116, 0.9438, 0.746], ["O", "2i", 0.2336, 0.651, 0.9812], ["O", "2i", 0.2733, 0.2833, 0.7303], ["O", "2i", 0.2757, 0.5744, 0.6118], ["O", "2i", 0.3829, 0.309, 0.0718], ["O", "2i", 0.4171, 0.0601, 0.3241]]}}, "values": {"volume_Å3_per_atom": 11.31, "density_g_per_cm3": 2.78, "formation_energy_eV_per_atom": -2.863, "cohesive_energy_eV_per_atom": 6.25, "band_gap_eV": 6.0, "least_direct_gap_eV": 6.11, "magnetic_order": "none"}, "measured": ["Measured at an unlisted temperature: a = 6.808 Å, b = 7.206 Å, c = 7.439 Å, α = 115.30°, β = 100.71° and γ = 106.94° (Fleet, American Mineralogist 77, 76, 1992; COD 9001401). The relaxed volume is 0.1% smaller. In the measured cell, the relaxed fractional coordinates put every atom within 0.03 Å of its measured place."], "notes_on_the_results": {"notes": ["Relaxed NaSi₃BO₈: space group P-1, 26 atoms in the primitive cell, 11.31 Å³ per atom, 2.78 g/cm³", "Neighbours: Na has 7 O (5 at 2.36 to 2.46 and 2 at 2.82 to 2.86 Å) [1 more O at 3.13 Å]. Si1, Si2 and Si3 have 4 O at 1.59 to 1.65 Å [SiO₄ tetrahedron, angles 103 to 115°]. B has 4 O (1 at 1.45, 1 at 1.47 and 2 at 1.48 Å). O1 has 1 B at 1.48 Å, 1 Si at 1.60 Å (B–O–Si 143°) and 2 Na at 2.43 and 2.46 Å. O2 and O8 have 2 Si at 1.62 to 1.63 Å (136 to 146° apart) and 1 Na at 2.82 to 2.86 Å. O3 and O7 have 1 B at 1.47 to 1.48 Å, 1 Si at 1.59 to 1.61 Å (B–O–Si 135 to 139°) and 1 Na at 2.36 to 2.39 Å. O4 has 2 Si at 1.61 and 1.62 Å (159° apart). O5 has 1 B at 1.45 Å and 1 Si at 1.61 Å (B–O–Si 125°). O6 has 2 Si at 1.64 and 1.65 Å (128° apart) and 1 Na at 2.40 Å. The shortest Na–B distance is 2.96 Å, Si–Si 2.96 Å, Na–Si 3.27 Å and Na–Na 3.57 Å.", "Formation energy: −2.863 eV per atom, from bcc Na (space group Im-3m), Si (space group Fd-3m), α-rhombohedral B (space group R-3m) and O₂ molecules.", "Magnetism: no moments survive from a start with parallel spins.", "Band gap (r²SCAN): 6.00 eV, indirect, from the zone-boundary point k = (0.5, −0.5, 0) to Γ. The least direct gap is 6.11 eV, at Γ. Here k is in the reciprocal axes of the conventional cell."]}, "run_times": {"this_calculation": ["The learned potential PET-MAD, first guess at the structure, which DFT may not use (26 atoms): 19 s on 4 vCPUs (Intel Xeon).", "r²SCAN single point, 2 runs (26 atoms): 11 s (36 k-points, spin-polarised) and 14 s (150 k-points) on 16 vCPUs (Intel Xeon).", "r²SCAN relaxation (26 atoms, 36 k-points, 4 steps): 8 s on 16 vCPUs (Intel Xeon).", "r²SCAN single point with band energies, 2 runs (26 atoms, 36 k-points): 6 s (bands at 29 k-points) and 18 s (bands at 154 k-points) on 16 vCPUs (Intel Xeon).", "Together these used 16 vCPU-minutes."]}}